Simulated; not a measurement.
{"formula": "ThRhGa", "space_group": "P-62m", "property": "surface energy and work function", "of": {"face": "(0 0 0 1)", "terminations": ["Th3Rh, with Rh2Ga3 at 2.05 Å beneath it as cut", "Rh2Ga3, with Th3Rh at 2.05 Å beneath it as cut"]}, "method": {"name": "r²SCAN on a slab", "program": "dft", "known_error": "In our r²SCAN tests, work functions were 0.2 eV too low on average and up to 0.7 (37 faces of 16 crystals), and five elements' mean surface energies within 21% of measurement; compounds' are untested."}, "notes": ["The surface stress is rough: in our test on one face of a metal, it went from 0.8 to 1.9 N/m with the mesh and the thickness.", "The cut breaks 20.1 Th–Ga (3.25 to 3.30 Å), 13.4 Th–Rh (2.98 Å) and 6.7 Rh–Ga (2.65 Å) bonds per nm², for the two new faces together.", "The slab's two sides differ, so its energy and stress are their means, and any pair of numbers is in the order of the terminations.", "The slab is bare and stoichiometric. A learned potential (PET-OMat) chose its cut and starting positions, from which r²SCAN relaxed it, with its middle held. A reconstruction may have been missed, and no other thickness was tried.", "The values leave out spin–orbit coupling."], "structure": {"cell": {"a": 7.183, "c": 4.092}, "sites": [["Th", "3f", 0.4154, 0, 0], ["Rh", "1a", 0, 0, 0], ["Rh", "2d", "1/3", "2/3", 0.5], ["Ga", "3g", 0.7664, 0, 0.5]], "relaxed_in": "r²SCAN", "starting_structure": "a calculated one from the Materials Project", "slab": {"atoms": 27, "thickness_A": 12.3, "surface_cell": {"a": 7.18, "b": 7.18, "gamma": 120.0}}}, "values": {"mean_surface_energy_J_per_m2": 1.7, "work_function_eV": [3.37, 4.29], "mean_tensile_surface_stress_averaged_over_directions_N_per_m": 0.6, "outer_atoms_move_out_from_slab_middle_A": [{"Th": -0.12, "Rh": -0.16}, {"Rh": -0.19, "Ga": -0.07}]}, "ground_state": {"method": "r²SCAN", "program": "dft", "energy_above_hull_meV_per_atom": 0, "magnetic_order": "none"}, "run_times": {"this_property": ["The learned potential PET-OMat, first guess at the structure, which DFT may not use (9 atoms): 7 s on 4 vCPUs (AMD EPYC).", "The learned potential PET-OMat, screening and relaxations of candidate slabs, 3 runs (at most 112 atoms): from 24 s (1 face) to 3.2 min (11 faces) on 16 vCPUs (AMD EPYC), summing to 4.3 min.", "r²SCAN relaxation in a fixed cell, 3 runs (cell with vacuum): from 34 s (27 atoms, 36 k-points, 5 steps) to 83 s (36 atoms, 25 k-points, 5 steps) on 16 vCPUs (AMD EPYC), summing to 3.0 min.", "r²SCAN single point, 3 runs (cell with vacuum): from 23 s (27 atoms, 64 k-points) to 80 s (27 atoms, 112 k-points) on 16 vCPUs (AMD EPYC), summing to 2.9 min.", "r²SCAN single point, 3 runs (9 atoms): from 33 s (1,024 k-points) to 2.2 min (1,225 k-points) on 4 vCPUs (AMD EPYC), summing to 4.8 min.", "Together these used 3.1 vCPU-hours.", "These runs were for 3 cuts of its faces together."]}}